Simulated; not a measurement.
{"series": "Loss of OH2 from MF3(OH2) as a neutral molecule, in the gas", "what_changes": "the central atom, M", "about": "These values are gathered from the members' own records, and the series may have further members that aren't given here. A pair of members is compared in the methods that have both. The methods disagree on it if two put it in opposite orders, each by more than any stated margin, and it's otherwise too close to tell if one is within that margin. Signs are counted likewise. A percentage is null where the mean size is within the margin. Agreement between methods doesn't show that they're right.", "quantities": [{"quantity": "the reaction's enthalpy at 298 K, in kJ/mol", "methods_and_checks": ["Single points, in Gaussian bases, on PBE0-D3(BJ) structures, with shared vibrational and spin–orbit terms. CCSD(T) is in a triple-zeta basis, with MP2's correction to quadruple zeta. A member may never have been made. The check that follows covers only the members that are marked as within it. On 25 measured binding enthalpies of neutral ligands (mostly CO on transition metals, and amines and ethers on group 13), ωB97M-V is off by a mean of 13 kJ/mol (12%), and misses the marks that were set beforehand."], "members": [{"member": "BF3(OH2)", "note": "It's within the check.", "ωB97M-V": 33.8, "PBE0-D3(BJ)": 33.0, "r²SCAN-D4": 36.8, "ωB97M(2)": 30.5, "CCSD(T)": 29.4}, {"member": "AlF3(OH2)", "note": "It's within the check.", "ωB97M-V": 123.2, "PBE0-D3(BJ)": 122.5, "r²SCAN-D4": 127.4, "ωB97M(2)": 121.2, "CCSD(T)": 121.7}, {"member": "GaF3(OH2)", "note": "It's within the check.", "ωB97M-V": 101.5, "PBE0-D3(BJ)": 99.0, "r²SCAN-D4": 105.9, "ωB97M(2)": 101.0, "CCSD(T)": 102.9}, {"member": "InF3(OH2)", "note": "It's within the check.", "ωB97M-V": 95.7, "PBE0-D3(BJ)": 91.8, "r²SCAN-D4": 97.9, "ωB97M(2)": 95.5, "CCSD(T)": 95.0}], "agreement": {"margin": 4.0, "all methods": {"on_each_member's_sign": {"agree": 4, "disagree": 0}, "on_each_pair's_order": {"agree": 6, "disagree": 0}}, "PBE0-D3(BJ) against ωB97M-V": {"on_each_member's_sign": {"agree": 4, "disagree": 0}, "on_each_pair's_order": {"agree": 6, "disagree": 0}, "mean_difference": -1.98, "mean_absolute_difference_as_percent_of_the_mean_size": 2.2, "mean_absolute_difference_in_changes_between_members_as_percent_of_their_mean_size": 4.1}, "r²SCAN-D4 against ωB97M-V": {"on_each_member's_sign": {"agree": 4, "disagree": 0}, "on_each_pair's_order": {"agree": 6, "disagree": 0}, "mean_difference": 3.45, "mean_absolute_difference_as_percent_of_the_mean_size": 3.9, "mean_absolute_difference_in_changes_between_members_as_percent_of_their_mean_size": 2.8}, "ωB97M(2) against ωB97M-V": {"on_each_member's_sign": {"agree": 4, "disagree": 0}, "on_each_pair's_order": {"agree": 6, "disagree": 0}, "mean_difference": -1.5, "mean_absolute_difference_as_percent_of_the_mean_size": 1.7, "mean_absolute_difference_in_changes_between_members_as_percent_of_their_mean_size": 3.9}, "CCSD(T) against ωB97M-V": {"on_each_member's_sign": {"agree": 4, "disagree": 0}, "on_each_pair's_order": {"agree": 6, "disagree": 0}, "mean_difference": -1.3, "mean_absolute_difference_as_percent_of_the_mean_size": 2.3, "mean_absolute_difference_in_changes_between_members_as_percent_of_their_mean_size": 6.6}}}, {"quantity": "the length of the bond that breaks, in Å", "methods_and_checks": ["Relaxed in PBE0-D3(BJ), in the DFT code. On 33 measured gas-phase bond lengths, PBE0-D3(BJ) is off by a mean of 0.009 Å (0.5%), and passes the marks that were set beforehand."], "members": [{"member": "BF3(OH2)", "PBE0-D3(BJ)": 1.777}, {"member": "AlF3(OH2)", "PBE0-D3(BJ)": 1.935}, {"member": "GaF3(OH2)", "PBE0-D3(BJ)": 2.042}, {"member": "InF3(OH2)", "PBE0-D3(BJ)": 2.261}]}]}